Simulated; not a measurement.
{"subject": "A step of wet etching: the Si–N bond of Si(NH₂)₃–N(CH₃)SiH₃, attacked in water by OH⁻, with 3 further water molecules", "context": "The cluster is a free molecule that stands for one site of SiCN, with no lattice to hold it. The etchant is met in TMAH, KOH and ammonia baths. Clusters and etchants are crossed systematically, so this needn't be a workable etch, and one step's rate isn't a film's etch rate.", "cluster_smiles": "C[N:2]([SiH3])[Si:1](N)(N)N", "etchant_smiles": "[OH-:3]", "numbered_atoms": "1 is the centre, 2 leaves it, and 3 or an atom like it attacks. Protons on N, O, S and halogens are free to move, so the names are of the starting forms.", "total_charge": -1, "method": {"search": "A learned potential (OrbMol-v2), with a correction for the solvent that we fitted to DFT, searched at random for the complexes, intermediates and saddles, with protons passing directly or by way of the other molecules. It kept only paths on which the named etchant breaks the named bond, though a water may bind the centre too, and which leave the cluster's other bonds whole. So an attack by another of the molecules, on another bond or on a capping group may be faster. Most of that search ran on a quicker network that we taught to copy the potential, which then refined the lowest. All structures are closed shells, so no path by way of radicals, or of the solid's own electrons and holes, was searched.", "structures_and_vibrations": "B3LYP-D4 in PySCF, in a C-PCM continuum of water with SMD's radii (but at least 2 Å for metals), then converged the lowest candidates, followed each saddle downhill to both its ends by relaxations in short steps, and gave the vibrations, by differences of its forces. Its basis is def2-SVP on H to F, and def2-TZVP on heavier atoms without the main groups' f functions, with diffuse functions on N, chalcogens and halogens. Every structure, vibration and energy here is from DFT or beyond. ", "energies": "Final energies are single points by PySCF, in the def2-TZVPD basis with density fitting, in SMD's continuum of water at 25 °C, with SMD18's radii for Br and I and at least 2 Å for each metal. Elements past Kr have def2's scalar-relativistic core potentials, and there is no other relativity, no spin–orbit coupling and no counterpoise correction. The second continuum is C-PCM, with 1.2 times the van der Waals radii (1.32 Å for H, and at least 2.4 Å for metals) and no surface tensions. The values in a vacuum are on the same structures. There most ions with two or more negative charges don't bind their last electrons, which only the basis holds in. CCSD(T) is a composite estimate of its basis limit in a vacuum, with ωB97M-V's solvation energy added: Hartree–Fock in quadruple zeta, MP2's correlation extrapolated from triple and quadruple zeta (both by PySCF), and Psi4's DLPNO-CCSD(T) less its local MP2 in triple zeta, with its normal cut-offs, but for a tight one on pairs and looser ones on triples. The bases are jun-cc-pV(n+d)Z for H, B to F and Al to Cl, cc-pwCVnZ for the d block, and aug-cc-pwCVnZ less its highest diffuse shell for the heavier p block, with core potentials from Cu on. The d block's outer cores and the heavier p block's d shells are correlated, and other cores are frozen. On 14 small reactions of ours, the local approximation was 0.014 eV (0.6% of their mean size) from canonical CCSD(T) on average, and at most 0.04 eV (3%), and bound every complex a little too weakly.", "charges_and_bond_orders": "Charges, Wiberg's bond orders (both in intrinsic atomic orbitals) and frontier levels are ωB97M-V's in SMD. Atoms are numbered by their lines in that point's own structure, and angles are in degrees.", "free_energies": "A free energy adds to each method's energy the zero-point and thermal terms of a rigid rotor and harmonic oscillator, with Grimme's free-rotor entropy for soft modes, at 1 mol/L. Each state is the lowest arrangement that was found for it, with no symmetry number or entropy of conformers, so values are for one bond. Changes of conformer and of hydrogen bonds, the moves of protons away from an intermediate's centre or within the reactants' and products' complexes, and a metal's uptake of water are all taken to be fast.", "barriers_and_rates": "The barrier is the largest rise in free energy along the path, from the separate reactants, their complex, or any intermediate that is reached before that rise's top. B3LYP-D4, with estimated thermal terms, judges which minima off the path are so reached. But where such a minimum seemed deep enough to raise the barrier, and its way in lay within about 30 kJ/mol of that top, ωB97M-V at 25 °C settles it for all methods. Every method's barrier is along the path that is lowest by ωB97M-V, which needn't be its own lowest. Rates are Eyring's, with no tunnelling or recrossing. The continuum is that of pure water at 25 °C at every temperature, which is a rough stand-in for a hot or concentrated bath, and its own entropy is counted in the energy. Bringing molecules together costs a gas's entropy here, so a barrier from the separate reactants probably grows too fast with temperature, by roughly 15 kJ/mol in 100 K, and these rates give no reliable activation energy."}, "known_errors": "These calculations missed their check against measurements, in every method. On 31 measured rates of molecules in water, ωB97M-V's barriers are 13 kJ/mol (17%) off on average, which is over a hundredfold in rate. It orders 49 of 53 clearly different pairs of molecules' rates rightly, but its differences are about as far off as the measured ones are large. Against 19 etch rates of Si, Ge and their compounds, each taken as one site's barrier, it's 27 kJ/mol (30%) off, and orders only 16 of 21 clear pairs rightly, so it doesn't predict selectivities. Its 22 activation energies are 30 kJ/mol (51%) too low on average. No molecule tested an oxidation, fluoride's attack on Si, or any bond of Si or Ge but Si–O, and nothing tested HfO₂, ZrO₂, a low-k film or any III–V compound but AlN. For Si–N bonds, ωB97M-V's barriers are 38 kJ/mol (40%) too low on average against six etch rates of silicon nitride, and they wrongly make it faster than silica in dilute HF. Water's own path also runs in such a bath, so a barrier above water's doesn't mean that this etchant slows the step. In our own tests, three new searches in place of the one, with an earlier and less thorough way of following them up, moved 102 barriers by 4 kJ/mol (6%) on average, 13 of them by over 10, and by at most 26. Converging and vibrating the structures again in a triple-zeta basis on every atom moved 21 smaller cases' barriers by 1.2 kJ/mol (1.4%) on average, and by at most 4. The forces leave out the grid's response. Adding it, on a finer grid, moved 34 structures' free energies by 0.3 kJ/mol on average (0.4% of a typical barrier), and by at most 3.", "separate_reactants": {"about": "The zero of every level is the cluster alone at 1 mol/L, and the etchant together with its waters at 1 mol/L, each in the continuum.", "cluster": {"centre": "Si4", "centre's_charge": 1.73, "centre's_neighbours": [{"atoms": "Si4–N2", "group": "N(C)(Si), which leaves", "length_ang": 1.738, "bond_order": 0.72, "charge": -1.03, "hydrogen_bonds_accepted": 0}, {"atoms": "Si4–N5", "group": "NH₂", "length_ang": 1.719, "bond_order": 0.81, "charge": -1.05, "hydrogen_bonds_accepted": 0, "angle_from_the_leaving_atom": 106}, {"atoms": "Si4–N6", "group": "NH₂", "length_ang": 1.72, "bond_order": 0.81, "charge": -1.06, "hydrogen_bonds_accepted": 0, "angle_from_the_leaving_atom": 119}, {"atoms": "Si4–N7", "group": "NH₂", "length_ang": 1.724, "bond_order": 0.79, "charge": -1.05, "hydrogen_bonds_accepted": 0, "angle_from_the_leaving_atom": 103}], "highest_filled_eV": -8.872, "lowest_empty_eV": 0.859}, "etchant_with_its_waters": {"molecules": "OH⁻ + 3 H₂O", "highest_filled_eV": -9.85}}, "mechanism": "associative: the centre takes a new group, and the bond breaks afterwards", "lowest_path_found": [{"point": "the reactants' complex", "molecules": "Si₂CH₁₂N₄ + OH⁻ + 3 H₂O", "free_energy_at_25_C_kJ_per_mol": {"ωB97M-V": 29.4, "PBE0-D3(BJ)": 26.7, "r²SCAN-D4": 24.0, "LC-ωPBE-D3(BJ)": 32.0, "ωB97M-V in C-PCM": 35.3}, "energy_without_thermal_terms_by_ωB97M-V_kJ_per_mol": -37.1, "centre": "Si4", "centre's_charge": 1.73, "centre's_neighbours": [{"atoms": "Si4–N2", "group": "N(C)(Si), which leaves", "length_ang": 1.748, "bond_order": 0.7, "charge": -1.02, "hydrogen_bonds_accepted": 1}, {"atoms": "Si4–N5", "group": "NH₂", "length_ang": 1.733, "bond_order": 0.77, "charge": -1.02, "hydrogen_bonds_accepted": 1, "angle_from_the_leaving_atom": 106}, {"atoms": "Si4–N6", "group": "NH₂", "length_ang": 1.716, "bond_order": 0.83, "charge": -1.05, "hydrogen_bonds_accepted": 0, "angle_from_the_leaving_atom": 118}, {"atoms": "Si4–N7", "group": "NH₂", "length_ang": 1.711, "bond_order": 0.82, "charge": -1.05, "hydrogen_bonds_accepted": 0, "angle_from_the_leaving_atom": 104}]}, {"point": "saddle 1", "what": "Between the two ends of its descents, Si4–O11 forms.", "unstable_mode_per_cm": "141i", "that_mode_mostly_changes": ["Si4–O11"], "free_energy_at_25_C_kJ_per_mol": {"ωB97M-V": 64.4, "PBE0-D3(BJ)": 67.7, "r²SCAN-D4": 61.3, "LC-ωPBE-D3(BJ)": 70.7, "ωB97M-V in C-PCM": 68.2}, "energy_without_thermal_terms_by_ωB97M-V_kJ_per_mol": -5.6, "centre": "Si4", "centre's_charge": 1.7, "centre's_neighbours": [{"atoms": "Si4–N2", "group": "N(C)(Si), which leaves", "length_ang": 1.774, "bond_order": 0.68, "charge": -1.01, "hydrogen_bonds_accepted": 0}, {"atoms": "Si4–N5", "group": "NH₂", "length_ang": 1.758, "bond_order": 0.72, "charge": -0.99, "hydrogen_bonds_accepted": 1, "angle_from_the_leaving_atom": 101}, {"atoms": "Si4–N6", "group": "NH₂", "length_ang": 1.736, "bond_order": 0.77, "charge": -1.03, "hydrogen_bonds_accepted": 0, "angle_from_the_leaving_atom": 98}, {"atoms": "Si4–N7", "group": "NH₂", "length_ang": 1.728, "bond_order": 0.81, "charge": -1.03, "hydrogen_bonds_accepted": 0, "angle_from_the_leaving_atom": 102}, {"atoms": "Si4–O11", "group": "OH", "length_ang": 2.474, "bond_order": 0.17, "charge": -0.92, "hydrogen_bonds_accepted": 2, "angle_from_the_leaving_atom": 178}]}, {"point": "intermediate 1", "what": "an adduct", "molecules": "Si₂CH₁₃N₄O⁻ + 3 H₂O", "free_energy_at_25_C_kJ_per_mol": {"ωB97M-V": 43.3, "PBE0-D3(BJ)": 44.9, "r²SCAN-D4": 37.2, "LC-ωPBE-D3(BJ)": 48.9, "ωB97M-V in C-PCM": 45.1}, "energy_without_thermal_terms_by_ωB97M-V_kJ_per_mol": -43.2, "centre": "Si4", "centre's_charge": 1.68, "centre's_neighbours": [{"atoms": "Si4–N2", "group": "N(C)(Si), which leaves", "length_ang": 1.782, "bond_order": 0.69, "charge": -1.0, "hydrogen_bonds_accepted": 0}, {"atoms": "Si4–N5", "group": "NH₂", "length_ang": 1.854, "bond_order": 0.6, "charge": -0.98, "hydrogen_bonds_accepted": 1, "angle_from_the_leaving_atom": 98}, {"atoms": "Si4–N6", "group": "NH₂", "length_ang": 1.753, "bond_order": 0.77, "charge": -1.04, "hydrogen_bonds_accepted": 0, "angle_from_the_leaving_atom": 120}, {"atoms": "Si4–N7", "group": "NH₂", "length_ang": 1.787, "bond_order": 0.67, "charge": -0.99, "hydrogen_bonds_accepted": 1, "angle_from_the_leaving_atom": 117}, {"atoms": "Si4–O9", "group": "OH", "length_ang": 1.869, "bond_order": 0.44, "charge": -0.87, "hydrogen_bonds_accepted": 1, "angle_from_the_leaving_atom": 86}]}, {"point": "saddle 2", "what": "Between the two ends of its descents, H27 moves from O10 to N5.", "unstable_mode_per_cm": "1037i", "that_mode_mostly_changes": ["N5–H27", "O10–H27"], "free_energy_at_25_C_kJ_per_mol": {"ωB97M-V": 48.5, "PBE0-D3(BJ)": 46.6, "r²SCAN-D4": 35.5, "LC-ωPBE-D3(BJ)": 51.0, "ωB97M-V in C-PCM": 51.4}, "energy_without_thermal_terms_by_ωB97M-V_kJ_per_mol": -32.1, "centre": "Si4", "centre's_charge": 1.68, "centre's_neighbours": [{"atoms": "Si4–N2", "group": "N(C)(Si), which leaves", "length_ang": 1.777, "bond_order": 0.68, "charge": -1.01, "hydrogen_bonds_accepted": 0}, {"atoms": "Si4–N5", "group": "NH₂", "length_ang": 1.908, "bond_order": 0.53, "charge": -0.89, "hydrogen_bonds_accepted": 1, "angle_from_the_leaving_atom": 97}, {"atoms": "Si4–N6", "group": "NH₂", "length_ang": 1.75, "bond_order": 0.78, "charge": -1.04, "hydrogen_bonds_accepted": 0, "angle_from_the_leaving_atom": 118}, {"atoms": "Si4–N7", "group": "NH₂", "length_ang": 1.781, "bond_order": 0.69, "charge": -0.99, "hydrogen_bonds_accepted": 1, "angle_from_the_leaving_atom": 116}, {"atoms": "Si4–O9", "group": "OH", "length_ang": 1.829, "bond_order": 0.48, "charge": -0.9, "hydrogen_bonds_accepted": 1, "angle_from_the_leaving_atom": 90}], "other_changing_bonds": [{"atoms": "N5–H27", "length_ang": 1.324, "bond_order": 0.42}, {"atoms": "O10–H27", "length_ang": 1.204, "bond_order": 0.45}]}, {"point": "intermediate 2", "what": "an adduct", "molecules": "Si₂CH₁₄N₄O + OH⁻ + 2 H₂O", "free_energy_at_25_C_kJ_per_mol": {"ωB97M-V": 11.2, "PBE0-D3(BJ)": 13.5, "r²SCAN-D4": 4.2, "LC-ωPBE-D3(BJ)": 16.6, "ωB97M-V in C-PCM": 14.0}, "energy_without_thermal_terms_by_ωB97M-V_kJ_per_mol": -60.9, "centre": "Si4", "centre's_charge": 1.72, "centre's_neighbours": [{"atoms": "Si4–N2", "group": "N(C)(Si), which leaves", "length_ang": 1.79, "bond_order": 0.64, "charge": -1.02, "hydrogen_bonds_accepted": 0}, {"atoms": "Si4–N5", "group": "NH₂", "length_ang": 1.761, "bond_order": 0.72, "charge": -1.01, "hydrogen_bonds_accepted": 1, "angle_from_the_leaving_atom": 98}, {"atoms": "Si4–N6", "group": "NH₂", "length_ang": 1.732, "bond_order": 0.8, "charge": -1.04, "hydrogen_bonds_accepted": 0, "angle_from_the_leaving_atom": 99}, {"atoms": "Si4–N7", "group": "NH₃", "length_ang": 2.262, "bond_order": 0.27, "charge": -0.78, "hydrogen_bonds_accepted": 0, "angle_from_the_leaving_atom": 178}, {"atoms": "Si4–O10", "group": "OH", "length_ang": 1.663, "bond_order": 0.71, "charge": -0.95, "hydrogen_bonds_accepted": 0, "angle_from_the_leaving_atom": 94}]}, {"point": "saddle 3", "what": "Between the two ends of its descents, H30 moves from O8 to N2.", "unstable_mode_per_cm": "725i", "that_mode_mostly_changes": ["O8–H30", "N2–H30"], "free_energy_at_25_C_kJ_per_mol": {"ωB97M-V": 55.4, "PBE0-D3(BJ)": 56.2, "r²SCAN-D4": 40.6, "LC-ωPBE-D3(BJ)": 57.1, "ωB97M-V in C-PCM": 65.5}, "energy_without_thermal_terms_by_ωB97M-V_kJ_per_mol": -18.7, "note": "By ωB97M-V, with the thermal terms, it lies under a neighbouring minimum, and so is no barrier from that side.", "centre": "Si4", "centre's_charge": 1.7, "centre's_neighbours": [{"atoms": "Si4–N2", "group": "NH(C)(Si), which leaves", "length_ang": 1.929, "bond_order": 0.48, "charge": -0.86, "hydrogen_bonds_accepted": 0}, {"atoms": "Si4–N5", "group": "NH₂", "length_ang": 1.735, "bond_order": 0.79, "charge": -1.04, "hydrogen_bonds_accepted": 0, "angle_from_the_leaving_atom": 93}, {"atoms": "Si4–N6", "group": "NH₂", "length_ang": 1.73, "bond_order": 0.8, "charge": -1.04, "hydrogen_bonds_accepted": 0, "angle_from_the_leaving_atom": 94}, {"atoms": "Si4–N7", "group": "NH₃", "length_ang": 2.045, "bond_order": 0.39, "charge": -0.77, "hydrogen_bonds_accepted": 0, "angle_from_the_leaving_atom": 177}, {"atoms": "Si4–O10", "group": "OH", "length_ang": 1.669, "bond_order": 0.7, "charge": -0.97, "hydrogen_bonds_accepted": 0, "angle_from_the_leaving_atom": 89}], "other_changing_bonds": [{"atoms": "N2–H30", "length_ang": 1.207, "bond_order": 0.51}, {"atoms": "O8–H30", "length_ang": 1.333, "bond_order": 0.34}]}, {"point": "intermediate 3", "what": "an adduct", "molecules": "Si₂CH₁₅N₄O⁺ + 2 OH⁻ + H₂O", "free_energy_at_25_C_kJ_per_mol": {"ωB97M-V": 59.6, "PBE0-D3(BJ)": 62.9, "r²SCAN-D4": 48.7, "LC-ωPBE-D3(BJ)": 62.3, "ωB97M-V in C-PCM": 73.0}, "energy_without_thermal_terms_by_ωB97M-V_kJ_per_mol": -20.8, "centre": "Si4", "centre's_charge": 1.71, "centre's_neighbours": [{"atoms": "Si4–N2", "group": "NH(C)(Si), which leaves", "length_ang": 1.97, "bond_order": 0.44, "charge": -0.82, "hydrogen_bonds_accepted": 0}, {"atoms": "Si4–N5", "group": "NH₂", "length_ang": 1.733, "bond_order": 0.79, "charge": -1.05, "hydrogen_bonds_accepted": 0, "angle_from_the_leaving_atom": 91}, {"atoms": "Si4–N6", "group": "NH₂", "length_ang": 1.726, "bond_order": 0.81, "charge": -1.04, "hydrogen_bonds_accepted": 0, "angle_from_the_leaving_atom": 93}, {"atoms": "Si4–N7", "group": "NH₃", "length_ang": 2.015, "bond_order": 0.41, "charge": -0.77, "hydrogen_bonds_accepted": 0, "angle_from_the_leaving_atom": 177}, {"atoms": "Si4–O10", "group": "OH", "length_ang": 1.665, "bond_order": 0.7, "charge": -0.97, "hydrogen_bonds_accepted": 0, "angle_from_the_leaving_atom": 88}]}, {"point": "saddle 4", "what": "Between the two ends of its descents, Si4–N2 breaks, H23 moves from N7 to O8 and H29 moves from O10 to O9.", "unstable_mode_per_cm": "686i", "that_mode_mostly_changes": ["O8–H23", "N7–H23"], "free_energy_at_25_C_kJ_per_mol": {"ωB97M-V": 63.9, "PBE0-D3(BJ)": 60.7, "r²SCAN-D4": 49.3, "LC-ωPBE-D3(BJ)": 61.9, "ωB97M-V in C-PCM": 88.1}, "energy_without_thermal_terms_by_ωB97M-V_kJ_per_mol": -4.4, "centre": "Si4", "centre's_charge": 1.72, "centre's_neighbours": [{"atoms": "Si4–N2", "group": "NH(C)(Si), which leaves", "length_ang": 2.178, "bond_order": 0.31, "charge": -0.79, "hydrogen_bonds_accepted": 0}, {"atoms": "Si4–N5", "group": "NH₂", "length_ang": 1.753, "bond_order": 0.74, "charge": -1.01, "hydrogen_bonds_accepted": 1, "angle_from_the_leaving_atom": 87}, {"atoms": "Si4–N6", "group": "NH₂", "length_ang": 1.721, "bond_order": 0.82, "charge": -1.03, "hydrogen_bonds_accepted": 0, "angle_from_the_leaving_atom": 88}, {"atoms": "Si4–N7", "group": "NH₃", "length_ang": 1.878, "bond_order": 0.55, "charge": -0.85, "hydrogen_bonds_accepted": 0, "angle_from_the_leaving_atom": 179}, {"atoms": "Si4–O10", "group": "OH", "length_ang": 1.65, "bond_order": 0.74, "charge": -0.97, "hydrogen_bonds_accepted": 0, "angle_from_the_leaving_atom": 82}], "other_changing_bonds": [{"atoms": "N7–H23", "length_ang": 1.203, "bond_order": 0.53}, {"atoms": "O8–H23", "length_ang": 1.328, "bond_order": 0.34}, {"atoms": "O9–H29", "length_ang": 1.461, "bond_order": 0.25}, {"atoms": "O10–H29", "length_ang": 1.055, "bond_order": 0.6}]}, {"point": "the products' complex", "molecules": "SiH₆N₃O⁻ + SiCH₇N + 3 H₂O", "free_energy_at_25_C_kJ_per_mol": {"ωB97M-V": -26.8, "PBE0-D3(BJ)": -28.1, "r²SCAN-D4": -34.5, "LC-ωPBE-D3(BJ)": -21.3, "ωB97M-V in C-PCM": -24.2}, "energy_without_thermal_terms_by_ωB97M-V_kJ_per_mol": -90.2, "centre": "Si4", "centre's_charge": 1.74, "centre's_neighbours": [{"atoms": "Si4–N2", "group": "NH(C)(Si), which leaves", "length_ang": 3.889, "bond_order": 0, "charge": -0.85, "hydrogen_bonds_accepted": 1}, {"atoms": "Si4–N5", "group": "NH₂", "length_ang": 1.748, "bond_order": 0.72, "charge": -1.04, "hydrogen_bonds_accepted": 1}, {"atoms": "Si4–N6", "group": "NH₂", "length_ang": 1.73, "bond_order": 0.78, "charge": -1.06, "hydrogen_bonds_accepted": 0}, {"atoms": "Si4–N7", "group": "NH₂", "length_ang": 1.738, "bond_order": 0.77, "charge": -1.06, "hydrogen_bonds_accepted": 0}, {"atoms": "Si4–O10", "group": "O", "length_ang": 1.611, "bond_order": 0.88, "charge": -1.05, "hydrogen_bonds_accepted": 3}]}], "barrier": {"at_25_C_kJ_per_mol": {"ωB97M-V": 64.4, "PBE0-D3(BJ)": 67.7, "r²SCAN-D4": 61.3, "LC-ωPBE-D3(BJ)": 70.7}, "range_over_the_methods_kJ_per_mol": 26.8, "that_range_as_percent_of_ωB97M-V's_barrier": 42, "by_ωB97M-V_it_runs": "from the separate reactants to saddle 1", "its_parts_by_ωB97M-V_kJ_per_mol": {"energy_in_a_vacuum": -58.0, "the_continuum": 52.4, "zero_point_energy": 12.9, "thermal_enthalpy": -3.3, "minus_T_times_entropy": 60.3}, "the_same_rise_by_the_structures'_B3LYP-D4_kJ_per_mol": 76.5}, "rates": [{"celsius": 25, "barrier_by_ωB97M-V_kJ_per_mol": 64.4, "log10_of_the_rate_per_second_with_1_mol_per_L_of_etchant": {"ωB97M-V": 1.5, "PBE0-D3(BJ)": 0.9, "r²SCAN-D4": 2.0, "LC-ωPBE-D3(BJ)": 0.4, "ωB97M-V in C-PCM": -2.6}, "log10_of_the_dilute_rate_constant_from_the_separate_reactants_by_ωB97M-V_L_per_mol_s": 1.5}, {"celsius": 80, "barrier_by_ωB97M-V_kJ_per_mol": 75.7, "log10_of_the_rate_per_second_with_1_mol_per_L_of_etchant": {"ωB97M-V": 1.7, "PBE0-D3(BJ)": 1.2, "r²SCAN-D4": 2.1, "LC-ωPBE-D3(BJ)": 0.8, "ωB97M-V in C-PCM": -1.9}}], "another_path": {"mechanism": "associative: the centre takes a new group, and the bond breaks afterwards", "points": ["the reactants' complex", "saddle 1", "intermediate 1", {"point": "saddle 5", "what": "Between the two ends of its descents, Si4–N2 breaks and H25 moves from O9 to N2.", "unstable_mode_per_cm": "1079i", "that_mode_mostly_changes": ["O9–H25", "N2–H25"], "free_energy_at_25_C_kJ_per_mol": {"ωB97M-V": 61.7, "PBE0-D3(BJ)": 60.1, "r²SCAN-D4": 50.0, "LC-ωPBE-D3(BJ)": 62.5, "ωB97M-V in C-PCM": 74.6}, "energy_without_thermal_terms_by_ωB97M-V_kJ_per_mol": -8.5, "centre": "Si4", "centre's_charge": 1.69, "centre's_neighbours": [{"atoms": "Si4–N2", "group": "NH(C)(Si), which leaves", "length_ang": 2.048, "bond_order": 0.42, "charge": -0.89, "hydrogen_bonds_accepted": 0}, {"atoms": "Si4–N5", "group": "NH₂", "length_ang": 1.766, "bond_order": 0.72, "charge": -1.0, "hydrogen_bonds_accepted": 1, "angle_from_the_leaving_atom": 89}, {"atoms": "Si4–N6", "group": "NH₂", "length_ang": 1.77, "bond_order": 0.7, "charge": -0.99, "hydrogen_bonds_accepted": 1, "angle_from_the_leaving_atom": 88}, {"atoms": "Si4–N7", "group": "NH₂", "length_ang": 1.744, "bond_order": 0.78, "charge": -1.03, "hydrogen_bonds_accepted": 0, "angle_from_the_leaving_atom": 89}, {"atoms": "Si4–O8", "group": "OH", "length_ang": 1.781, "bond_order": 0.56, "charge": -0.97, "hydrogen_bonds_accepted": 0, "angle_from_the_leaving_atom": 177}], "other_changing_bonds": [{"atoms": "N2–H25", "length_ang": 1.263, "bond_order": 0.46}, {"atoms": "O9–H25", "length_ang": 1.269, "bond_order": 0.39}], "other_imaginary_modes_counted_as_real_per_cm": ["24i"]}, "the products' complex"], "barrier_at_25_C_kJ_per_mol": {"ωB97M-V": 64.4, "PBE0-D3(BJ)": 67.7, "r²SCAN-D4": 61.3, "LC-ωPBE-D3(BJ)": 70.7, "ωB97M-V in C-PCM": 74.6}}, "net_reaction": {"about": "That bond's reaction with the neutral reagent, between separate molecules in the continuum with no explicit water, each at 1 mol/L but for water, which is pure. Against eight measured equilibria, ωB97M-V's net reactions are 28 kJ/mol (109%) too favourable for the four in which HF replaces a borate's OH, and 6 (47%) off on average for the rest.", "smiles": "CN([SiH3])[Si](N)(N)N + O >> CN[SiH3] + N[Si](N)(N)O", "free_energy_at_25_C_kJ_per_mol": {"ωB97M-V": -48.8, "PBE0-D3(BJ)": -46.4, "r²SCAN-D4": -52.4, "LC-ωPBE-D3(BJ)": -44.5, "CCSD(T)": -47.5, "ωB97M-V in C-PCM": -50.6}, "energy_without_thermal_terms_by_ωB97M-V_kJ_per_mol": -32.1}, "other_saddles_or_held_points": {"about": "These are the structures' own B3LYP-D4 energies, with no thermal terms, above the reactants' complex. None is on the paths above.", "list": [{"between": ["intermediate 2", "a side reaction's product"], "is_a_saddle": true, "energy_kJ_per_mol": 26.5, "changing_bonds_ang": ["Si–O 2.60", "N–H 1.33", "O–H 1.20"]}, {"between": ["the products' complex", "a side reaction's product"], "is_a_saddle": true, "energy_kJ_per_mol": 28.8, "changing_bonds_ang": ["N–Si 2.51", "Si–O 3.12"]}, {"between": ["intermediate 3", "a side reaction's product"], "is_a_saddle": true, "energy_kJ_per_mol": 35.0, "changing_bonds_ang": ["Si–O 2.69", "O–H 1.32", "O–H 1.12"]}, {"between": ["an adduct", "a side reaction's product"], "is_a_saddle": true, "energy_kJ_per_mol": 46.7, "changing_bonds_ang": ["N–H 1.14", "Si–N 2.08", "O–H 1.45", "O–H 1.26"]}, {"between": ["an adduct", "an adduct"], "is_a_saddle": true, "energy_kJ_per_mol": 50.7, "changing_bonds_ang": ["N–H 1.18", "O–H 1.36"]}]}, "starts_in_the_search": 8692, "series": ["Si(NH₂)₃ bound to N, in which what changes is the group that leaves", "Si(NH₂)₃–N(CH₃)SiH₃ with each etchant"], "structures_ang": {"the separate cluster": ["C -0.210 1.441 1.436", "N 0.425 0.470 0.526", "Si 2.109 0.106 0.694", "Si -0.575 -0.414 -0.587", "N -1.795 0.689 -1.086", "N -1.453 -1.783 -0.027", "N 0.568 -1.081 -1.690", "H -1.119 1.023 1.902", "H -0.501 2.368 0.912", "H 0.473 1.723 2.251", "H 2.621 0.899 1.843", "H 2.921 0.471 -0.499", "H 2.379 -1.330 0.976", "H -2.539 0.374 -1.705", "H -1.559 1.660 -1.277", "H -0.954 -2.622 0.259", "H -2.280 -1.647 0.549", "H 1.196 -0.473 -2.211", "H 0.293 -1.875 -2.266"], "the reactants' complex": ["C 0.187 -2.637 -0.918", "N 0.523 -1.197 -0.817", "Si 2.193 -0.780 -1.099", "Si -0.745 -0.059 -1.206", "N -2.043 -0.391 -0.107", "N -1.441 -0.113 -2.774", "N 0.030 1.465 -1.121", "O -2.128 1.677 1.940", "O 0.300 1.292 2.932", "O 0.579 -1.217 2.174", "O 1.586 2.796 1.279", "H 0.244 -3.010 -1.957", "H 0.867 -3.243 -0.301", "H -0.836 -2.819 -0.558", "H 3.000 -1.983 -0.764", "H 2.488 -0.423 -2.513", "H 2.634 0.337 -0.234", "H -2.996 -0.389 -0.469", "H -1.936 -1.152 0.563", "H -0.891 0.155 -3.587", "H -2.103 -0.847 -3.014", "H 0.536 1.783 -0.292", "H -0.421 2.255 -1.577", "H -1.226 1.557 2.371", "H 1.089 2.232 1.975", "H 0.460 1.463 3.871", "H 0.485 -0.262 2.490", "H 0.538 -1.161 1.198", "H 1.153 3.661 1.303", "H -2.126 1.012 1.212"], "saddle 1": ["C -2.122 1.517 1.578", "N -1.545 1.240 0.257", "Si -2.535 1.326 -1.147", "Si 0.090 0.556 0.157", "N -0.228 -1.128 0.547", "N 0.341 0.785 -1.546", "N 0.947 1.543 1.287", "O 2.909 -1.274 2.393", "O 2.126 -2.269 -1.894", "O -0.755 -2.548 -1.745", "O 2.330 -0.484 0.016", "H -1.708 2.436 2.034", "H -1.940 0.690 2.288", "H -3.213 1.654 1.521", "H -2.676 0.044 -1.895", "H -3.905 1.711 -0.696", "H -2.122 2.353 -2.145", "H 0.551 -1.645 0.950", "H -1.046 -1.252 1.143", "H 0.350 1.751 -1.868", "H 1.123 0.289 -1.964", "H 0.426 2.116 1.945", "H 1.816 1.211 1.692", "H 3.586 -1.959 2.298", "H 1.162 -2.415 -1.963", "H 2.218 -1.574 -1.160", "H -0.609 -2.005 -0.906", "H -1.202 -1.938 -2.351", "H 2.923 0.229 -0.259", "H 2.709 -0.960 1.433"], "intermediate 1": ["C 0.504 2.906 -0.860", "N 0.987 1.664 -0.254", "Si 2.464 1.670 0.636", "Si 0.043 0.153 -0.255", "N -1.586 0.866 -0.780", "N 0.056 -0.889 -1.665", "N -0.670 -0.365 1.300", "O 1.317 -3.108 1.497", "O 1.605 -0.680 0.344", "O -3.557 -0.982 -0.572", "O -1.596 -2.885 0.836", "H 0.181 2.752 -1.904", "H 1.299 3.668 -0.883", "H -0.351 3.351 -0.318", "H 2.873 3.115 0.697", "H 3.652 1.005 0.024", "H 2.391 1.262 2.067", "H -1.581 1.217 -1.739", "H -1.873 1.663 -0.209", "H -0.784 -1.010 -2.224", "H 0.651 -1.710 -1.723", "H -0.020 -0.464 2.078", "H -1.474 0.173 1.618", "H 0.360 -3.269 1.407", "H 1.433 -2.208 1.085", "H 2.210 -0.880 -0.384", "H -2.814 -0.284 -0.657", "H -3.131 -1.714 -0.093", "H -1.331 -3.074 -0.077", "H -1.260 -1.941 1.007"], "saddle 2": ["C 0.434 2.754 -1.015", "N 0.994 1.653 -0.225", "Si 2.446 1.917 0.662", "Si 0.191 0.074 -0.081", "N -1.561 0.679 -0.534", "N 0.144 -0.951 -1.499", "N -0.421 -0.360 1.534", "O 1.120 -3.359 0.859", "O 1.768 -0.694 0.438", "O -3.242 -1.210 -0.558", "O -1.727 -2.761 1.108", "H 0.141 2.419 -2.025", "H 1.174 3.558 -1.153", "H -0.457 3.213 -0.549", "H 2.692 3.392 0.648", "H 3.689 1.316 0.095", "H 2.383 1.531 2.097", "H -1.603 1.089 -1.470", "H -1.899 1.414 0.091", "H -0.716 -1.113 -2.014", "H 0.780 -1.736 -1.604", "H 0.287 -0.464 2.258", "H -1.178 0.212 1.903", "H 0.143 -3.325 0.840", "H 1.386 -2.414 0.734", "H 2.399 -0.768 -0.291", "H -2.444 -0.307 -0.547", "H -3.360 -1.445 -1.490", "H -2.337 -2.384 0.423", "H -1.227 -1.930 1.366"], "intermediate 2": ["C -1.076 -2.183 -2.349", "N -1.006 -0.873 -1.705", "Si -1.508 0.543 -2.528", "Si -0.350 -0.714 -0.047", "N 1.342 -1.044 -0.408", "N -1.351 -1.885 0.745", "N 0.474 -0.429 2.040", "O 1.091 2.628 3.720", "O 2.665 1.483 -0.356", "O -0.772 0.890 0.081", "O 0.805 2.664 1.145", "H -1.914 -2.802 -1.973", "H -0.152 -2.767 -2.188", "H -1.211 -2.096 -3.440", "H -1.864 0.126 -3.921", "H -0.471 1.603 -2.681", "H -2.728 1.219 -1.999", "H 1.501 -1.478 -1.317", "H 1.905 -1.531 0.286", "H -1.934 -2.498 0.182", "H -1.122 -2.317 1.635", "H 0.905 -1.259 2.454", "H 1.174 0.315 2.062", "H 0.531 3.540 0.836", "H 2.004 1.996 0.197", "H 0.955 2.653 2.707", "H 2.239 0.590 -0.437", "H -0.276 -0.138 2.671", "H -0.159 1.572 0.520", "H 0.300 2.192 4.067"], "saddle 3": ["C -0.430 -1.050 -2.452", "N -0.495 -0.050 -1.356", "Si -1.805 1.137 -1.534", "Si -0.315 -0.710 0.448", "N 1.339 -1.170 0.199", "N -1.617 -1.840 0.301", "N -0.102 -1.299 2.395", "O 1.634 1.312 -1.603", "O 1.015 1.366 2.835", "O -0.693 0.813 1.017", "O 2.560 2.245 0.793", "H -1.380 -1.595 -2.575", "H 0.359 -1.784 -2.240", "H -0.198 -0.561 -3.411", "H -2.188 1.128 -2.972", "H -1.343 2.500 -1.200", "H -3.012 0.788 -0.753", "H 1.945 -1.408 0.978", "H 1.874 -0.713 -0.534", "H -2.018 -2.086 -0.598", "H -1.772 -2.581 0.978", "H -1.004 -1.362 2.874", "H 0.379 -2.190 2.542", "H 1.973 1.924 1.537", "H 0.786 2.071 3.458", "H 1.474 2.021 -2.244", "H 2.170 1.901 -0.056", "H 0.431 -0.550 2.868", "H -0.070 1.123 1.777", "H 0.501 0.621 -1.475"], "intermediate 3": ["C -0.451 -1.063 -2.465", "N -0.505 -0.059 -1.369", "Si -1.830 1.135 -1.532", "Si -0.317 -0.725 0.476", "N 1.337 -1.157 0.191", "N -1.612 -1.852 0.302", "N -0.101 -1.295 2.396", "O 1.731 1.363 -1.581", "O 0.990 1.366 2.819", "O -0.702 0.806 1.007", "O 2.605 2.239 0.803", "H -1.412 -1.585 -2.579", "H 0.325 -1.808 -2.247", "H -0.213 -0.576 -3.423", "H -2.218 1.122 -2.967", "H -1.356 2.490 -1.193", "H -3.015 0.753 -0.738", "H 1.954 -1.392 0.964", "H 1.855 -0.658 -0.528", "H -2.009 -2.100 -0.598", "H -1.789 -2.581 0.986", "H -1.000 -1.371 2.879", "H 0.394 -2.179 2.546", "H 1.994 1.923 1.525", "H 0.752 2.065 3.444", "H 1.619 2.086 -2.214", "H 2.232 1.912 -0.070", "H 0.423 -0.535 2.866", "H -0.078 1.128 1.768", "H 0.401 0.549 -1.466"], "saddle 4": ["C -0.413 -0.552 -2.858", "N -0.439 0.452 -1.766", "Si -1.810 1.607 -1.821", "Si -0.168 -0.253 0.277", "N 1.522 -0.485 -0.125", "N -1.405 -1.412 -0.023", "N 0.105 -0.854 2.035", "O 0.941 -3.239 2.171", "O 0.546 2.584 2.447", "O -0.619 1.293 0.633", "O 2.773 1.736 1.274", "H -1.378 -1.076 -2.914", "H 0.372 -1.297 -2.667", "H -0.225 -0.081 -3.835", "H -2.271 1.618 -3.237", "H -1.365 2.970 -1.478", "H -2.937 1.139 -0.993", "H 1.987 -1.252 0.361", "H 1.824 -0.499 -1.097", "H -1.820 -1.606 -0.927", "H -1.571 -2.174 0.627", "H -0.754 -0.787 2.586", "H 0.493 -1.992 2.094", "H 1.964 2.076 1.769", "H 0.400 2.183 3.316", "H 0.790 -3.636 1.301", "H 2.415 0.985 0.743", "H 0.789 -0.269 2.522", "H -0.157 1.803 1.432", "H 0.413 1.017 -1.843"], "the products' complex": ["C -2.224 -1.614 1.769", "N -1.162 -1.839 0.784", "Si -0.742 -3.433 0.268", "Si 0.787 1.497 0.345", "N 1.284 -0.001 1.097", "N -0.514 2.001 1.369", "N 1.885 2.843 0.411", "O -1.777 -0.224 -1.510", "O 1.811 -0.811 -2.325", "O 0.498 1.174 -1.206", "O 0.816 3.030 -3.024", "H -2.531 -0.556 1.768", "H -1.925 -1.879 2.801", "H -3.113 -2.214 1.516", "H -1.927 -4.066 -0.367", "H -0.297 -4.348 1.362", "H 0.363 -3.310 -0.713", "H 1.566 0.036 2.076", "H 1.959 -0.566 0.583", "H -1.244 1.331 1.602", "H -0.921 2.922 1.226", "H 2.632 2.881 -0.279", "H 2.243 3.140 1.317", "H -1.659 -0.856 -0.760", "H 1.322 -0.040 -1.896", "H 2.490 -0.397 -2.876", "H -0.345 -1.227 0.955", "H 0.981 3.855 -2.545", "H 0.692 2.335 -2.299", "H -0.951 0.334 -1.446"], "saddle 5": ["C 1.559 -0.812 -1.001", "N 0.487 -0.854 0.034", "Si 1.043 -1.888 1.344", "Si -0.296 0.974 0.520", "N -1.592 0.159 1.401", "N -0.556 1.269 -1.206", "N 1.213 1.366 1.301", "O -0.977 2.585 0.857", "O -1.266 -2.135 -1.260", "O -3.449 -0.768 -0.519", "O 1.644 2.613 -2.199", "H 1.148 -0.504 -1.971", "H 2.366 -0.111 -0.736", "H 2.016 -1.806 -1.149", "H 2.380 -1.463 1.832", "H 1.175 -3.278 0.833", "H 0.091 -1.895 2.477", "H -1.441 -0.765 1.798", "H -2.062 0.732 2.100", "H -0.719 0.459 -1.800", "H -1.298 1.945 -1.385", "H 2.068 0.835 1.175", "H 1.426 2.338 1.506", "H -0.919 2.835 1.789", "H -0.422 -1.501 -0.557", "H -1.205 -3.064 -0.995", "H -2.738 -1.365 -0.884", "H -2.926 -0.313 0.192", "H 2.393 2.310 -1.665", "H 0.857 2.104 -1.830"]}, "run_times": ["search by a learned potential (OrbMol-v2) plus a model of solvation (30 atoms): 1,017 s on 32 vCPUs (Intel Xeon).", "convergence of saddles, with the descents to their ends, by B3LYP-D4 in C-PCM water, in PySCF, 13 runs (30 atoms): 304 to 3,098 s each on 8 vCPUs (AMD EPYC, Intel Xeon).", "relaxation of the lowest candidates by B3LYP-D4 in C-PCM water, in PySCF, 6 runs (30 atoms): 64 to 629 s each on 8 vCPUs (AMD EPYC, Intel Xeon).", "vibrations by B3LYP-D4 in C-PCM water, in PySCF, 10 runs (30 atoms): 607 to 837 s each on 32 vCPUs (AMD EPYC, Intel Xeon).", "def2-TZVPD single points in PySCF, in four functionals in SMD water, and in ωB97M-V also in C-PCM and a vacuum, 16 runs (3 to 30 atoms): 18 to 1,536 s each on 4 vCPUs (AMD EPYC, Intel Xeon).", "search by a learned potential (OrbMol-v2) plus a model of solvation, 3 runs (11 to 19 atoms): 99 to 298 s each on 16 vCPUs (AMD EPYC).", "relaxation of the lowest candidates by B3LYP-D4 in C-PCM water, in PySCF, 5 runs (3 to 19 atoms): 17 to 374 s each on 4 vCPUs (AMD EPYC).", "vibrations by B3LYP-D4 in C-PCM water, in PySCF (19 atoms): 221 s on 16 vCPUs (AMD EPYC).", "vibrations by B3LYP-D4 in C-PCM water, in PySCF, 4 runs (3 to 12 atoms): 7 to 191 s each on 4 vCPUs (AMD EPYC).", "search by a learned potential (OrbMol-v2) plus a model of solvation, 2 runs (3 to 10 atoms): 10 to 29 s each on 4 vCPUs (AMD EPYC)."]}